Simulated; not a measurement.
{"formula": "Na4AgCu3F12", "space_group": "Im-3", "property": "Bader charges", "method": {"name": "r²SCAN+U (U = 3 eV on Cu), with Bader's analysis of the density", "program": "our DFT code", "known_error": "In our tests on over 100 crystals, our DFT code's and VASP's mean charges of an element differed by 0.01 e in the median, and by about 0.3 e at most, in perchlorates, where our DFT code's match a calculation with all the electrons."}, "notes": ["A Bader charge is not an oxidation state: in a salt it's usually smaller, and in an alloy it also counts how the atoms share the space.", "Our own script averages the atoms' charges, and gives any maximum of the density on a bond between two like atoms of a non-metal or metalloid to those atoms.", "Electrons between the atoms, as in an electride, count as an atom's unless the density has a maximum there.", "The remaining notes are on the crystal's structure and ground state.", "r²SCAN+U can choose the wrong magnetic order, or give one to a crystal that really has none."], "caution": "The crystal's structure or ground state is in some doubt; see the notes after the results.", "values": {"mean_charges_e": {"Na": 0.9, "Ag": 0.85, "Cu": 1.43, "F": -0.73}, "mean_basin_volumes_Å3": {"Na": 7.3, "Ag": 21.3, "Cu": 10.6, "F": 14.1}}, "structure": {"cell": {"a": 7.958}, "sites": [["Na", "8c", 0.25, 0.25, 0.25], ["Ag", "2a", 0, 0, 0], ["Cu", "6b", 0, 0.5, 0.5], ["F", "24g", 0, 0.1586, 0.3306]], "relaxed_in": "r²SCAN+U (U = 3 eV on Cu)", "starting_structure": "a calculated one from the Alexandria database"}, "ground_state": {"method": "r²SCAN+U", "program": "our DFT code", "energy_above_hull_meV_per_atom": 100, "magnetic_order": "ferromagnetic", "kind_of_order_is_decided_in_this_method": false}, "notes_on_the_results": {"notes": ["The remaining notes are on the crystal's structure and ground state.", "The magnetic order is undecided, since the lowest states are too close to rank with confidence.", "The ground state's Fermi level lies less than 0.1 eV above a gap of about 0.6 eV, with 2 electrons between them for every 20 atoms, and less than 0.1 eV below a gap of about 2.7 eV, with 1 hole between them for every 20 atoms. A functional without exact exchange, or a high symmetry, can spread out a carrier that the real crystal traps.", "The crystal comes out as a metal with its U, which suits insulators: a U favours moments, and an order of charges or orbitals that would open a gap can be missed."]}, "run_times": {"this_property": ["Our DFT code, r²SCAN+U single point with Bader charges (20 atoms, 8×8×8 k-mesh, spin-polarised): 46 s on 16 vCPUs (Intel Xeon)."]}}